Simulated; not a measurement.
{"formula": "VWF6", "space_group": "R-3", "property": "refractive index and optical absorption", "method": {"name": "r²SCAN+U by independent particles, moved to HSE06's gap, without excitons, local fields, phonons or spin–orbit coupling", "program": "dft", "known_error": "We have no test on magnets, and in our tests on 54 other crystals with direct gaps over 1.2 eV, it missed the refractive index measured below the gap by 3% on average."}, "notes": ["Spin–orbit coupling, which is left out, may change the gap and this spectrum.", "HSE06 can hold up moments and open a false gap in a compound that is really a metal, as many with one d electron or a mixed valence are.", "The onsets share the error of HSE06's gap. In our tests on 44 magnetic insulators of 3d metals, HSE06 missed the measured gap, mostly an edge of absorption, by 0.7 eV on average, and was usually too wide.", "Coordinates of k are in the reciprocal axes of the conventional cell.", "The remaining notes are on the crystal's structure and ground state.", "The gap in r²SCAN+U may be too narrow, but a U on Mo or W can also open a gap in a crystal that is really a metal.", "The magnetic orders were compared without spin–orbit coupling, which is strong on W, and can change which is lowest.", "r²SCAN+U can choose the wrong magnetic order, or give one to a crystal that really has none."], "caution": "Some of these results are doubtful; see the notes after them.", "structure": {"cell": {"a": 5.119, "c": 14.388}, "sites": [["V", "3a", 0, 0, 0], ["W", "3b", 0, 0, 0.5], ["F", "18f", 0.0104, 0.3726, 0.2502]], "relaxed_in": "r²SCAN+U (U = 1 eV on V and 3 eV on W)", "starting_structure": "a calculated one from the Alexandria database"}, "values": {"refractive_index_at_long_wavelengths": 2.05, "electronic_permittivity": 4.2, "refractive_index_at_589_nm": 0.61, "refractive_index_at_589_nm_by_polarisation": {"across c": 0.73, "along c": 0.28}, "birefringence_at_long_wavelengths": 0.104, "birefringence_at_589_nm": 0.448, "abbe_number": null, "onset_of_direct_absorption_at_1_per_μm_eV": 1.37, "onset_above_band_gap_eV": 0.17, "onset_of_direct_absorption_at_10_per_μm_eV": 1.4, "direct_absorption_at_589_nm_per_μm": 0.25, "efficiency_of_an_ideal_solar_cell_0.5_μm_thick_by_direct_absorption_percent": 18.6}, "ground_state": {"method": "r²SCAN+U", "program": "dft", "energy_above_hull_meV_per_atom": 13, "magnetic_order": "ferromagnetic"}, "notes_on_the_results": {"notes": ["Every transition is moved up by 0.73 eV, which makes the least direct gap 1.37 eV, as in HSE06. The band gap in HSE06 is 1.20 eV, and without phonons nothing is absorbed between the two.", "The transition across r²SCAN+U's least direct gap, at the zone-boundary point k = (0.5, 0, 0.5), is weak: its Kane energy 2|p|²/m is 0.16 eV, as a mean over polarisations (0.13 across c and 0.22 along c). No transition at that point up to 3.0 eV higher has a mean Kane energy of 1 eV. But absorption is strong just above that gap, so the transition across the least direct gap doesn't describe the edge.", "Up to 8 eV, the mean ε₂, smoothed by 0.1 eV, has 5 peaks, of which the lowest in energy and the most prominent are 13 at 1.5 eV, 0.35 at 4.6 eV, 0.79 at 6.1 eV and 0.86 at 7.1 eV.", "Light of 589 nm lies above the direct gap, so the index there is the real part of a complex one, which we haven't tested and which can change fast with the wavelength. The mean index rises by 1.1352 from 656 to 486 nm, for an Abbe number of -0.3, which doesn't count, since the crystal absorbs at or near those wavelengths.", "Sunlight (AM1.5G) offers 40.1 mA/cm² above the band gap of 1.20 eV, of which a film 500 nm thick on a mirror, with no reflection at its front, absorbs 22.7 by direct transitions. With only the radiative loss of a perfect absorber with that gap, a film's efficiency would be 18.6%. That is as uncertain as the absorption near the edge.", "The shift exceeds the gap that it corrects, so the strength of the absorption near the edge is uncertain. Where that absorption is strong, the index is uncertain too, even at long wavelengths. In a magnet one shift for all transitions is crude, and those within an ion's own shell, which colour many such crystals, are missing. If p, d or f levels of W form a band edge, spin–orbit coupling mixes them, which can brighten a weak or forbidden transition, though not one that parity forbids."]}, "run_times": {"this_property": ["HSE06 single point with band energies (8 atoms, 4×4×4 k-mesh, bands at 3 k-points, spin-polarised): 22 s on 16 vCPUs (AMD EPYC).", "r²SCAN+U single point with independent-particle optics (8 atoms, 8×8×8 k-mesh, 72 bands, k·p interpolation between the k-points, spin-polarised): 25 s on 16 vCPUs (AMD EPYC).", "r²SCAN+U single point with independent-particle optics (8 atoms, 8×8×8 k-mesh, 1 k-point for the optics, 21 empty bands, spin-polarised): 19 s on 16 vCPUs (AMD EPYC).", "Together these used 18 vCPU-minutes."]}}